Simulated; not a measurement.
{"series": "Ions by the loss of F from PF2X, in the gas", "what_changes": "the ligand X", "about": "These values are gathered from the members' own records, and the series may have further members that aren't given here. A pair of members is compared in the methods that have both. The methods disagree on it if two put it in opposite orders, each by more than any stated margin, and it's otherwise too close to tell if one is within that margin. Signs are counted likewise. A percentage is null where the mean size is within the margin. Agreement between methods doesn't show that they're right.", "quantities": [{"quantity": "the threshold at 0 K of dissociative attachment, with the electron on what is lost, in eV", "methods_and_checks": ["A threshold is the least energy that an electron has to bring for the parts at rest, with no barrier or resonance calculated, and a negative one means that the step gives out energy. Single points in PySCF, in a triple-zeta basis with diffuse functions (quadruple zeta for CCSD(T)), on ωB97X-D3(BJ) structures, with a shared spin–orbit shift and, unless the value is vertical, zero-point energy. A member may never have been made. Each ion has the lowest form that any start reached. Other isomers weren't searched for, and may lie lower. Thresholds of attachment aren't checked against measurements."], "members": [{"member": "e⁻ + PHF2 → PHF + F⁻ (X = H)", "ωB97M-V": 1.91, "PBE0-D3(BJ)": 1.8, "r²SCAN-D4": 1.8, "B2GP-PLYP-D3(BJ)": 1.76, "CCSD(T)": 1.85}, {"member": "e⁻ + PF3 → PF2 + F⁻ (X = F)", "ωB97M-V": 2.32, "PBE0-D3(BJ)": 2.2, "r²SCAN-D4": 2.23, "B2GP-PLYP-D3(BJ)": 2.17, "CCSD(T)": 2.3}, {"member": "e⁻ + PF2Cl → PFCl + F⁻ (X = Cl)", "ωB97M-V": 2.02, "PBE0-D3(BJ)": 1.9, "r²SCAN-D4": 1.92, "B2GP-PLYP-D3(BJ)": 1.86, "CCSD(T)": 1.97}, {"member": "e⁻ + PF2Br → PFBr + F⁻ (X = Br)", "ωB97M-V": 1.96, "PBE0-D3(BJ)": 1.84, "r²SCAN-D4": 1.87, "B2GP-PLYP-D3(BJ)": 1.8, "CCSD(T)": 1.9}], "agreement": {"margin": 0.05, "all methods": {"on_each_member's_sign": {"agree": 4, "disagree": 0}, "on_each_pair's_order": {"agree": 4, "disagree": 0, "too_close_to_tell": 2}}, "PBE0-D3(BJ) against ωB97M-V": {"on_each_member's_sign": {"agree": 4, "disagree": 0}, "on_each_pair's_order": {"agree": 5, "disagree": 0, "too_close_to_tell": 1}, "mean_difference": -0.117, "mean_absolute_difference_as_percent_of_the_mean_size": 5.7, "mean_absolute_difference_in_changes_between_members_as_percent_of_their_mean_size": 2.3}, "r²SCAN-D4 against ωB97M-V": {"on_each_member's_sign": {"agree": 4, "disagree": 0}, "on_each_pair's_order": {"agree": 4, "disagree": 0, "too_close_to_tell": 2}, "mean_difference": -0.0975, "mean_absolute_difference_as_percent_of_the_mean_size": 4.8, "mean_absolute_difference_in_changes_between_members_as_percent_of_their_mean_size": 5.4}, "B2GP-PLYP-D3(BJ) against ωB97M-V": {"on_each_member's_sign": {"agree": 4, "disagree": 0}, "on_each_pair's_order": {"agree": 5, "disagree": 0, "too_close_to_tell": 1}, "mean_difference": -0.155, "mean_absolute_difference_as_percent_of_the_mean_size": 7.6, "mean_absolute_difference_in_changes_between_members_as_percent_of_their_mean_size": 3.1}, "CCSD(T) against ωB97M-V": {"on_each_member's_sign": {"agree": 4, "disagree": 0}, "on_each_pair's_order": {"agree": 5, "disagree": 0, "too_close_to_tell": 1}, "mean_difference": -0.0475, "mean_absolute_difference_as_percent_of_the_mean_size": 2.3, "mean_absolute_difference_in_changes_between_members_as_percent_of_their_mean_size": 10.1}}}, {"quantity": "the threshold at 0 K of dissociative ionisation, in eV", "methods_and_checks": ["A threshold is the least energy that an electron has to bring for the parts at rest, with no barrier or resonance calculated, and a negative one means that the step gives out energy. Single points in PySCF, in a triple-zeta basis with diffuse functions (quadruple zeta for CCSD(T)), on ωB97X-D3(BJ) structures, with a shared spin–orbit shift and, unless the value is vertical, zero-point energy. A member may never have been made. Each ion has the lowest form that any start reached. Other isomers weren't searched for, and may lie lower. The check that follows covers only the members that are marked as within it. On 16 measured thresholds of dissociative ionisation (of halomethanes, three hydrides and three carbonyls), ωB97M-V is off by a mean of 0.25 eV (2.1%), which passes the limit of 3% that was set beforehand, as do its trends."], "members": [{"member": "e⁻ + PHF2 → PHF⁺ + F + 2 e⁻ (X = H)", "ωB97M-V": 14.47, "PBE0-D3(BJ)": 14.55, "r²SCAN-D4": 14.7, "B2GP-PLYP-D3(BJ)": 14.48, "CCSD(T)": 14.52}, {"member": "e⁻ + PF3 → PF2⁺ + F + 2 e⁻ (X = F)", "ωB97M-V": 14.38, "PBE0-D3(BJ)": 14.45, "r²SCAN-D4": 14.55, "B2GP-PLYP-D3(BJ)": 14.4, "CCSD(T)": 14.46}, {"member": "e⁻ + PF2Cl → PFCl⁺ + F + 2 e⁻ (X = Cl)", "ωB97M-V": 13.94, "PBE0-D3(BJ)": 13.95, "r²SCAN-D4": 14.04, "B2GP-PLYP-D3(BJ)": 13.93, "CCSD(T)": 13.99}, {"member": "e⁻ + PF2Br → PFBr⁺ + F + 2 e⁻ (X = Br)", "ωB97M-V": 13.8, "PBE0-D3(BJ)": 13.78, "r²SCAN-D4": 13.86, "B2GP-PLYP-D3(BJ)": 13.75, "CCSD(T)": 13.82}], "agreement": {"margin": 0.05, "all methods": {"on_each_member's_sign": {"agree": 4, "disagree": 0}, "on_each_pair's_order": {"agree": 6, "disagree": 0}}, "PBE0-D3(BJ) against ωB97M-V": {"on_each_member's_sign": {"agree": 4, "disagree": 0}, "on_each_pair's_order": {"agree": 6, "disagree": 0}, "mean_difference": 0.035, "mean_absolute_difference_as_percent_of_the_mean_size": 0.3, "mean_absolute_difference_in_changes_between_members_as_percent_of_their_mean_size": 14.7}, "r²SCAN-D4 against ωB97M-V": {"on_each_member's_sign": {"agree": 4, "disagree": 0}, "on_each_pair's_order": {"agree": 6, "disagree": 0}, "mean_difference": 0.14, "mean_absolute_difference_as_percent_of_the_mean_size": 1.0, "mean_absolute_difference_in_changes_between_members_as_percent_of_their_mean_size": 23.7}, "B2GP-PLYP-D3(BJ) against ωB97M-V": {"on_each_member's_sign": {"agree": 4, "disagree": 0}, "on_each_pair's_order": {"agree": 6, "disagree": 0}, "mean_difference": -0.0075, "mean_absolute_difference_as_percent_of_the_mean_size": 0.2, "mean_absolute_difference_in_changes_between_members_as_percent_of_their_mean_size": 9.4}, "CCSD(T) against ωB97M-V": {"on_each_member's_sign": {"agree": 4, "disagree": 0}, "on_each_pair's_order": {"agree": 6, "disagree": 0}, "mean_difference": 0.05, "mean_absolute_difference_as_percent_of_the_mean_size": 0.4, "mean_absolute_difference_in_changes_between_members_as_percent_of_their_mean_size": 7.3}}}, {"quantity": "the threshold at 0 K of dissociative attachment, with the electron on what remains, in eV", "methods_and_checks": ["A threshold is the least energy that an electron has to bring for the parts at rest, with no barrier or resonance calculated, and a negative one means that the step gives out energy. Single points in PySCF, in a triple-zeta basis with diffuse functions (quadruple zeta for CCSD(T)), on ωB97X-D3(BJ) structures, with a shared spin–orbit shift and, unless the value is vertical, zero-point energy. A member may never have been made. Each ion has the lowest form that any start reached. Other isomers weren't searched for, and may lie lower. Thresholds of attachment aren't checked against measurements."], "members": [{"member": "e⁻ + PHF2 → PHF⁻ + F (X = H)", "ωB97M-V": 4.2, "PBE0-D3(BJ)": 4.09, "r²SCAN-D4": 4.18, "B2GP-PLYP-D3(BJ)": 4.2, "CCSD(T)": 4.17}, {"member": "e⁻ + PF3 → PF2⁻ + F (X = F)", "ωB97M-V": 4.89, "PBE0-D3(BJ)": 4.79, "r²SCAN-D4": 4.93, "B2GP-PLYP-D3(BJ)": 4.88, "CCSD(T)": 4.91}, {"member": "e⁻ + PF2Cl → PFCl⁻ + F (X = Cl)", "ωB97M-V": 4.13, "PBE0-D3(BJ)": 4.04, "r²SCAN-D4": 4.19, "B2GP-PLYP-D3(BJ)": 4.1, "CCSD(T)": 4.1}, {"member": "e⁻ + PF2Br → PFBr⁻ + F (X = Br)", "ωB97M-V": 3.94, "PBE0-D3(BJ)": 3.85, "r²SCAN-D4": 4.01, "B2GP-PLYP-D3(BJ)": 3.9, "CCSD(T)": 3.88}], "agreement": {"margin": 0.05, "all methods": {"on_each_member's_sign": {"agree": 4, "disagree": 0}, "on_each_pair's_order": {"agree": 5, "disagree": 0, "too_close_to_tell": 1}}, "PBE0-D3(BJ) against ωB97M-V": {"on_each_member's_sign": {"agree": 4, "disagree": 0}, "on_each_pair's_order": {"agree": 5, "disagree": 0, "too_close_to_tell": 1}, "mean_difference": -0.0975, "mean_absolute_difference_as_percent_of_the_mean_size": 2.3, "mean_absolute_difference_in_changes_between_members_as_percent_of_their_mean_size": 2.4}, "r²SCAN-D4 against ωB97M-V": {"on_each_member's_sign": {"agree": 4, "disagree": 0}, "on_each_pair's_order": {"agree": 5, "disagree": 0, "too_close_to_tell": 1}, "mean_difference": 0.0375, "mean_absolute_difference_as_percent_of_the_mean_size": 1.1, "mean_absolute_difference_in_changes_between_members_as_percent_of_their_mean_size": 9.9}, "B2GP-PLYP-D3(BJ) against ωB97M-V": {"on_each_member's_sign": {"agree": 4, "disagree": 0}, "on_each_pair's_order": {"agree": 6, "disagree": 0}, "mean_difference": -0.02, "mean_absolute_difference_as_percent_of_the_mean_size": 0.5, "mean_absolute_difference_in_changes_between_members_as_percent_of_their_mean_size": 4.8}, "CCSD(T) against ωB97M-V": {"on_each_member's_sign": {"agree": 4, "disagree": 0}, "on_each_pair's_order": {"agree": 6, "disagree": 0}, "mean_difference": -0.025, "mean_absolute_difference_as_percent_of_the_mean_size": 0.8, "mean_absolute_difference_in_changes_between_members_as_percent_of_their_mean_size": 8.2}}}]}